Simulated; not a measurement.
{"formula": "YHO", "space_group": "R-3m", "property": "spin–orbit splittings at the band edges", "method": {"name": "r²SCAN with spin–orbit coupling", "program": "dft", "known_error": "In our tests on 11 semiconductors with no atom heavier than tellurium, r²SCAN's split-off energies were typically 5% under the measured ones (in Carrier and Wei, arXiv:cond-mat/0403409), while its gaps are usually too narrow, and its spin splittings have had only one test against measurement (Sakano et al., arXiv:1205.3005)."}, "notes": ["The bands, and so the gap, were made self-consistent with spin–orbit coupling, with no atom moved.", "The crystal has an inversion, which with time reversal keeps every level twofold, so no band's spins are split.", "Coordinates of k are in the reciprocal axes of the conventional cell.", "The remaining notes are on the crystal's structure and ground state.", "The gap in r²SCAN is typically 20 to 30% too narrow, by our tests."], "values": {"r²SCAN_gap_without_the_coupling_eV": 3.36, "r²SCAN_gap_with_the_coupling_eV": 3.36, "valence_top_at": "near k = (0.19, 0, 1.22)", "conduction_bottom_at": "near k = (0.27, 0.27, 0)", "valence_spin_splitting_meV": 0, "valence_spin_splitting_coefficient_α_eV_Å": 0, "conduction_spin_splitting_meV": 0, "conduction_spin_splitting_coefficient_α_eV_Å": 0}, "measured": ["Measured on YHO (fcc): optical gap 3.6 eV (film, direct allowed transitions, approximate value)."], "structure": {"cell": {"a": 3.762, "c": 18.552}, "sites": [["Y", "6c", 0, 0, 0.2439], ["O", "6c", 0, 0, 0.1189], ["H", "6c", 0, 0, 0.3683]], "relaxed_in": "r²SCAN", "starting_structure": "a calculated one, made by putting other elements into a structure from the Materials Project or the Crystallography Open Database and relaxing it with the learned potential PET-OMat"}, "ground_state": {"method": "r²SCAN", "program": "dft", "energy_above_hull_meV_per_atom": 16, "magnetic_order": "none"}, "notes_on_the_results": {"notes": ["Without the coupling, neither edge is a threefold level that lies clear of the other bands, so no split-off energy is given.", "The remaining notes are on the crystal's structure and ground state.", "The crystal lies 16 meV per atom above another structure of this formula, one from OQMD in space group F-43m."]}, "run_times": {"this_property": ["r²SCAN+SOC single point with band energies (6 atoms, 108 k-points, with a search for the band edges over many further k-points): 4 s on 16 vCPUs (Intel Xeon)."]}}